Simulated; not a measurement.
{"formula": "Au4Ga3Sn3", "space_group": "P3m1", "property": "electric field gradients and quadrupole couplings", "method": {"name": "r²SCAN", "program": "dft", "known_error": "These runs use's own PAW data, which differ from the ground state's."}, "notes": ["The gradients are for atoms at rest. Vzz is the tensor's principal value of largest size. A coupling is the size of eQVzz/h, for the isotope's tabulated quadrupole moment Q (Stone, IAEA, INDC(NDS)-0833, 2021). A site's number counts its element's sites in the structure's order.", "Spin–orbit coupling is left out, which can move the gradients at and beside Au and Sn. In our tests it moved some heavy elements' by next to nothing, and Bi's in Bi₂Se₃ by over half."], "caution": "Some of these results are doubtful; see the notes after them.", "values": {"sites": {"Au1": {"Vzz_1e21_V_per_m2": -1.44, "asymmetry": 0.0, "Vzz_axis": "along c (along its bonds to Au and Ga)", "isotope": "197Au", "quadrupole_coupling_size_MHz": 19.0, "highest_NQR_line_MHz": 9.51}, "Au2": {"Vzz_1e21_V_per_m2": -1.79, "asymmetry": 0.0, "Vzz_axis": "along c (towards a neighbouring Ga)", "isotope": "197Au", "quadrupole_coupling_size_MHz": 23.7, "highest_NQR_line_MHz": 11.8}, "Au3": {"Vzz_1e21_V_per_m2": -4.33, "asymmetry": 0.0, "Vzz_axis": "along c (along its bonds to Au and Ga)", "isotope": "197Au", "quadrupole_coupling_size_MHz": 57.3, "highest_NQR_line_MHz": 28.7}, "Au4": {"Vzz_1e21_V_per_m2": -5.62, "asymmetry": 0.0, "Vzz_axis": "along c (along its bonds to Au and Sn)", "isotope": "197Au", "quadrupole_coupling_size_MHz": 74.4, "highest_NQR_line_MHz": 37.2}, "Ga1": {"Vzz_1e21_V_per_m2": -1.73, "asymmetry": 0.0, "isotope": "69Ga", "quadrupole_coupling_size_MHz": 7.14, "highest_NQR_line_MHz": 3.57}, "Ga2": {"Vzz_1e21_V_per_m2": 3.36, "asymmetry": 0.0, "isotope": "69Ga", "quadrupole_coupling_size_MHz": 13.9, "highest_NQR_line_MHz": 6.95}, "Ga3": {"Vzz_1e21_V_per_m2": -2.03, "asymmetry": 0.0, "isotope": "69Ga", "quadrupole_coupling_size_MHz": 8.39, "highest_NQR_line_MHz": 4.2}, "Sn1": {"Vzz_1e21_V_per_m2": null}, "Sn2": {"Vzz_1e21_V_per_m2": 8.03, "asymmetry": 0.0}, "Sn3": {"Vzz_1e21_V_per_m2": 7.96, "asymmetry": 0.0}}}, "structure": {"cell": {"a": 4.367, "c": 13.01}, "sites": [["Au", "1a", 0, 0, 0], ["Au", "1a", 0, 0, 0.224], ["Au", "1b", "1/3", "2/3", 0.4887], ["Au", "1b", "1/3", "2/3", 0.7097], ["Ga", "1a", 0, 0, 0.4224], ["Ga", "1a", 0, 0, 0.7786], ["Ga", "1b", "1/3", "2/3", 0.2909], ["Sn", "1b", "1/3", "2/3", 0.9191], ["Sn", "1c", "2/3", "1/3", 0.1194], ["Sn", "1c", "2/3", "1/3", 0.5967]], "relaxed_in": "r²SCAN", "starting_structure": "a calculated one, made by putting other elements into a structure from the Materials Project or the Crystallography Open Database and relaxing it with the learned potential PET-OMat"}, "ground_state": {"method": "r²SCAN", "program": "dft", "energy_above_hull_meV_per_atom": 15, "magnetic_order": "none"}, "notes_on_the_results": {"notes": ["In 10²¹ V/m², Vzz comes out as −0.01 (asymmetry 0.00) at Sn1. That isn't given as a value, since it changes much with the k-points.", "At Au1, a coarser mesh of k-points changes the gradient by 9%.", "At Au2, a coarser mesh of k-points changes the gradient by 9%.", "At Au3, a coarser mesh of k-points changes the gradient by 5%.", "By Löwdin's projections in the DFT code, Au2's d orbitals hold 9.55 electrons, and dxy + dx²−y² − (dxz + dyz)/2 − dz² is +0.01, with z along the axis of Vzz; Au3's d orbitals hold 9.55 electrons, and dxy + dx²−y² − (dxz + dyz)/2 − dz² is +0.01, with z along the axis of Vzz; Au4's d orbitals hold 9.57 electrons, and dxy + dx²−y² − (dxz + dyz)/2 − dz² is +0.02, with z along the axis of Vzz. These counts move charge from anions to cations, so they compare only between sites with like neighbours, and to about 0.03 electron. A positive imbalance makes Vzz more positive, but uneven p orbitals, which aren't counted, often outweigh it.", "The gradient at Au1, Au2, Au3 and Au4 is less sure than the known error says. Those of linear gold(I) were 11 to 38% too small, and those of square-planar gold(III) up to 1.9 mm/s off, most of all where the measured one is near zero.", "At Ga1, Ga2, Ga3, Sn2 and Sn3, a coarser mesh of k-points may change the gradient by up to a quarter, or by 0.04 × 10²¹ V/m² where it is small."]}, "run_times": {"this_property": ["r²SCAN single point with electric field gradients (10 atoms, 2,541 k-points): 2.8 min on 4 vCPUs (Intel Xeon).", "r²SCAN single point with electric field gradients on a coarser k-mesh as a check (10 atoms, 900 k-points): 2.3 min on 4 vCPUs (Intel Xeon).", "r²SCAN single point (10 atoms, 484 k-points): 36 s on 4 vCPUs (AMD EPYC).", "Together these used 23 vCPU-minutes."]}}